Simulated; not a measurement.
{"step": "RuF5* → RuF4* + F*", "covered_by": "F*, 12 in the cell, or 11.8 a nm²", "face": "Ru(0001)", "about": "Part of a network of reactions for the thermal atomic layer deposition of Ru on itself. The slab was cut from the crystal at rev-vdW-DF2's lattice (a = 2.711, c = 4.276 Å), and is 6.4 Å thick, with its lowest 50% of atoms held. In rev-vdW-DF2's tests of this slab with Cl, CO and an adatom, a finer k-mesh than the energies' moved an energy of adsorption by up to 0.01 eV (0.5%), a wider cell (where the site was the same) by 0.01 eV (0.6%), and more held layers by 0.07 eV (3.3%), where the percentages are of those energies' mean size.", "method": "Plane-wave PAW DFT in our DFT code. rev-vdW-DF2 made the structures and vibrations, from starts that learned potentials proposed, and r²SCAN+rVV10, optB88-vdW and RPBE are single points on those structures. optB88-vdW is close kin to rev-vdW-DF2, so their agreement shows little. RPBE has no dispersion, so it binds large fragments too weakly, to the slab and to each other. A star marks what is adsorbed. Energies are electronic, with no zero-point energy unless they say so. PET-MAD ran with D3 dispersion. The slab is Ru64, with its lowest 32 atoms held, in a cell of 1.02 nm² by 22.5 Å, with a dipole correction. Its k-mesh is 2×2 shifted for structures and 3×3 shifted for energies, which are extrapolated from a Gaussian smearing of 0.2 eV. Each energy had a search for lower electronic states. rev-vdW-DF2's also tested for a magnet, and the other methods have spin only where it found one. In a bond or a structure the slab's atoms are marked (s) and the layer's (l), and z is from the slab's highest atom under the layer alone. Atoms count as bonded within 1.22 times the sum of their covalent radii plus 0.1 Å, and hollows of different stacking aren't told apart. Wavenumbers are with the slab held still, so by the reduced mass the stretch of a bond to one of its atoms is too low, by up to about half where that atom is much the lighter. The layer is held still too, so the stretch of a heavy atom's bond to one of its light atoms can be several times too low. The layer's copies are spectators, and whatever the equation names is added to them. Every structure has that same count, which stay whole on the slab but are arranged anew, and its energy is taken against the layer alone, as its own search arranged it, which needn't be the lowest way. What is added can squeeze the spectators into the rest of a small cell, which can cost more than on a wide face at this coverage. Only a metal atom that is added, bare or in a complex, may bond to spectators, and not if one of its ligands is their like. Any other bond to one counts as another species, and so as another step. Whether such a layer would form, or last at a process's temperature, isn't tested here. Each reactant and product is at its lowest found, in a cell of its own with the whole layer. But RuF5* was sought by landing the free molecule, so a lower form may lie behind a barrier. A path may pass through such a form, and the values still count from the given one.", "the_layer_alone_in_rev-vdW-DF2": {"copies_by_their_bonds": {"F to 3 Ru": 8, "F to 1 Ru": 4}}, "search": "The learned potential PET-MAD began 18 scans and 40 guesses with the bonds half made, tried tops in 112 further arrangements of the spectators, and refined the lowest. DFT tried 2 of its lowest paths, and a lower one may exist. Moves between sites, of the spectators too, are taken to be faster than the step.", "known_errors": ["Against 15 barriers of small molecules on Ru, Rh, Ir and NiAl, derived from measurements (three are those of functionals that match molecular beams, one of them RPBE), the mean absolute error was 0.41 eV (46% of the mean size) in rev-vdW-DF2, 0.50 (55%) in r²SCAN+rVV10, 0.35 (39%) in optB88-vdW and 0.16 (18%) in RPBE. On average rev-vdW-DF2 put the 7 from the gas 0.56 eV (77%) too low, the 5 splittings on the surface 0.29 eV (31%) too low and the 3 recombinations 0.28 eV (22%) too high. In rev-vdW-DF2, 29 differences between them of over 0.2 eV (0.87 on average) were 58% off, and 86% had the right sign. So rev-vdW-DF2 missed our pass mark (0.2 eV and 25%, with differences under 50% off and 85% right in sign). RPBE met it. Trends between faces are barely tested. No measured case had a halogen, a precursor or a large ligand, or was on Mo or a silicide.", "In all 26 whole reactions that were checked against tabulated enthalpies (of metal halides, carbonyls and RuO₄), all four methods put the way from the gaseous precursor to the film too far uphill, by a mean 1.6 to 1.9 eV a molecule (47% to 57% of the mean size). Their spread doesn't show this error, and how it's shared among the steps is unknown.", "That check is of clean faces. Among spectators only two values were checked, water's binding among O on Ru and CO's barrier to burning among O on Rh (with 0.44 of a layer, against the measured 0.5), and the mean absolute error was 0.18 eV (20% of the mean size) in rev-vdW-DF2, 0.33 (37%) in r²SCAN+rVV10, 0.18 (21%) in optB88-vdW and 0.27 (30%) in RPBE. These are too few for a pass.", "A lower arrangement may exist. A fragment that is no step's reactant has seldom had such a start.", "Of 161 random states and tops on covered faces, a search twice as long from another seed found one lower by over 0.1 eV for 29 (18%), by 1.12 eV at most, and only a higher one for 25. It found one for 1 of the 2 that had none.", "In 14 random cases with no spin in the narrower cells, VASP's r²SCAN+rVV10 gave the saddles' heights over their two ends within 0.008 eV of this program's on average (1.0% of their mean size), and 0.04 eV at worst."], "outcome": "The top is a saddle that was converged on DFT's forces, with a negative curvature along its mode. DFT relaxations from its two sides gave the structures before and after it. Those could stop at 0.05 eV/Å, so either may be a shelf and no true minimum.", "top_above_the_reactants_eV": {"covered": {"rev-vdW-DF2": 0.98, "r²SCAN+rVV10": 0.8, "optB88-vdW": 0.84, "RPBE": 0.49, "range": "0.49 eV, 63% of their mean size (0.18 eV without RPBE)"}, "clean": {"rev-vdW-DF2": 0.29, "r²SCAN+rVV10": 0.39, "optB88-vdW": 0.28, "RPBE": 0.26}}, "top_above_the_free_molecule_eV": {"covered": {"rev-vdW-DF2": 0.67, "r²SCAN+rVV10": -0.06, "optB88-vdW": 0.51, "RPBE": 2.94, "range": "3.00 eV, 287% of their mean size (0.73 eV without RPBE)", "signs": "differ"}, "clean": {"rev-vdW-DF2": -4.14, "r²SCAN+rVV10": -4.52, "optB88-vdW": -4.23, "RPBE": -2.56}}, "rise_of_the_top_from_the_clean_face_eV": {"rev-vdW-DF2": 4.81, "r²SCAN+rVV10": 4.46, "optB88-vdW": 4.75, "RPBE": 5.5, "range": "1.04 eV, 21% of their mean size (0.35 eV without RPBE)", "signs": "agree"}, "rates": {"about": "By transition-state theory, at kT/h over the highest in free energy of the top and the two sides, with no tunnelling, diffusion or count of equivalent paths. Where two fragments meet, a constant is per site, and is to be multiplied by both coverages. The adsorbate's atoms vibrate harmonically on a rigid slab, with imaginary modes and those under 50 cm⁻¹ raised to that, which understates the entropy of what is loosely bound. They leave out the layer's own vibrations and the entropy of its arrangements. The products apart have no energy here, so no rise to them is counted.", "°C": [200, 300, 400], "forward": {"rev-vdW-DF2_zero_point_change_to_the_top_eV": -0.05, "rev-vdW-DF2_prefactor_over_the_top_at_300_°C_per_s": "1.1e+14", "log10_rate_constant_per_s": {"rev-vdW-DF2": [4.1, 5.9, 7.1], "r²SCAN+rVV10": [6.1, 7.5, 8.6], "optB88-vdW": [5.6, 7.1, 8.2], "RPBE": [9.3, 10.2, 10.8], "range": [5.2, 4.3, 3.7], "range_without_RPBE": [2.0, 1.6, 1.5]}}, "from_the_gas": {"about": "Of an ideal gas that is trapped at every collision, and then either leaves or takes this step, on 15 sites a nm². It assumes a free way to where the path begins, which may be a ready hole in the layer, so the real chance may be orders of magnitude lower.", "collisions_per_site_and_s_at_10_Pa": [5800.0, 5200.0, 4800.0], "log10_chance_per_collision_if_the_way_in_is_free": {"rev-vdW-DF2": [-13.0, -11.6, -10.6], "r²SCAN+rVV10": [-5.2, -5.2, -5.1], "optB88-vdW": [-11.4, -10.2, -9.4], "RPBE": [-37.2, -31.6, -27.6], "range": [32.0, 26.4, 22.5], "range_without_RPBE": [7.8, 6.4, 5.5]}}}, "in_rev-vdW-DF2": {"apart": {"RuF5*": "Ru to 3 Ru; F to 1 Ru (×4)", "F*": "F to 3 Ru"}, "along_the_path": {"before": {"eV_against_the_top_on_the_structures_mesh": -0.17, "parting_Ru1–F5_Å": 2.1, "bonded": "Ru to 1 Ru; F to 1 Ru; F to 2 Ru"}, "top": {"eV_against_the_top_on_the_structures_mesh": 0.0, "parting_Ru1–F5_Å": 2.38, "bonded": "Ru to 1 Ru; F to 1 Ru; F to 2 Ru"}, "after": {"eV_against_the_top_on_the_structures_mesh": -0.09, "parting_Ru1–F5_Å": 2.83, "bonded": "Ru to 1 Ru; F to 1 Ru; F to 2 Ru"}}, "at_the_top": {"bonds_to_the_slab_Å": {"Ru1–Ru(s)": [2.57], "F3–Ru(s)": [2.26], "F5–Ru(s)": [2.15, 2.17]}, "own_bonds_Å": {"Ru1–F2": 1.88, "Ru1–F3": 1.94, "Ru1–F4": 1.85, "Ru1–F5": 2.38, "Ru1–F6": 1.89}, "bader_charge_e": -0.88, "bader_charges_e": {"Ru1": 1.77, "F2": -0.47, "F3": -0.57, "F4": -0.48, "F5": -0.58, "F6": -0.54}, "work_function_eV": {"the_layer_alone": 7.5, "with_it": 7.74}, "moment_of_the_cell_μB": 2.35, "wavenumbers_cm-1": "142i 64 87 92 98 121 130 202 208 225 231 236 270 384 511 548 611 664", "to_the_nearest_spectators_Å": ["F3–F(l) 2.36", "F3–F(l) 2.57", "F4–F(l) 2.58"], "structure_Å": "Ru1 0.00 0.00 2.52; F2 -0.38 1.16 3.94; F3 -1.89 0.06 2.12; F4 1.80 0.02 2.94; F5 0.04 2.25 1.73; F6 -0.01 -1.89 2.34; Ru(s) 0.04 0.13 -0.05; Ru(s) -2.67 0.17 0.00; Ru(s) 1.30 2.46 0.00; Ru(s) -1.26 2.46 0.00; F(l) -4.20 0.03 1.59; F(l) -2.64 -2.34 1.61; F(l) 4.00 0.06 1.60"}}, "notes": ["In RPBE the reactant lies above the free molecule at this structure, so barriers and rates from that state mean little there."], "doubts": ["Some of these results are doubtful; see the notes after them."], "notes_on_the_results": {"doubts": ["In rev-vdW-DF2 1 of 3 starts of RuF5* didn't stay as they were. The lowest of those bonded to a spectator, or changed or pushed off one, 0.95 eV below the given state, which may be short-lived."]}, "run_times": ["a search for a fragment's layers with the learned potential PET-MAD (88 atoms): 1,569 s on 16 vCPUs (AMD EPYC).", "anneals by molecular dynamics, and relaxations with a learned potential, and not DFT (76 atoms): 120 s on one shared H100.", "relaxations with a learned potential, and not DFT (76 atoms): 2 s on one shared H100.", "rev-vdW-DF2 relaxation of a slab in our DFT code, 4 runs (76 atoms): 44 to 110 s each on 16 vCPUs (AMD EPYC).", "rev-vdW-DF2 single point on a slab in our DFT code, with a search for lower electronic states, 3 runs (76 to 82 atoms): 32 to 356 s each on 16 vCPUs (AMD EPYC, Intel Xeon).", "a search for a fragment's poses with the learned potential PET-MAD (70 atoms): 633 s on 16 vCPUs (AMD EPYC).", "a search for a step's saddles with the learned potential PET-MAD, 2 runs (70 to 82 atoms): 554 to 1,249 s each on 16 vCPUs (AMD EPYC, Intel Xeon).", "a search for a fragment's poses among spectators with the learned potential PET-MAD (82 atoms): 458 s on 16 vCPUs (Intel Xeon).", "rev-vdW-DF2 search for a saddle and its ends in our DFT code, with the learned potential PET-MAD choosing the steps, 2 runs (82 atoms): 3,285 to 10,869 s each on 16 vCPUs (AMD EPYC, Intel Xeon).", "r²SCAN+rVV10 single point on a slab in our DFT code, with a search for lower electronic states, 2 runs (76 to 82 atoms): 122 to 1,670 s each on 16 vCPUs (AMD EPYC, Intel Xeon).", "optB88-vdW single point on a slab in our DFT code, with a search for lower electronic states, 2 runs (76 to 82 atoms): 39 to 217 s each on 16 vCPUs (AMD EPYC).", "RPBE single point on a slab in our DFT code, with a search for lower electronic states, 2 runs (76 to 82 atoms): 35 to 201 s each on 16 vCPUs (AMD EPYC, Intel Xeon).", "rev-vdW-DF2 relaxation of a held top in our DFT code, with the learned potential PET-MAD choosing the steps (82 atoms): 188 s on 16 vCPUs (AMD EPYC).", "rev-vdW-DF2 force constants of an adsorbate by finite differences in our DFT code (82 atoms): 1,225 s on 16 vCPUs (Intel Xeon)."]}